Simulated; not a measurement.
{"formula": "Gd3OsO7", "space_group": "Amm2", "property": "magnetic ordering temperature, exchange couplings and magnons", "method": {"name": "r²SCAN fit to collinear orders' energies, with a classical Monte Carlo", "program": "The DFT code and UppASD 6.0.2", "known_error": "On insulators in our tests, it came within a quarter of the measured ordering temperature for 8 of 17, and was mostly too high."}, "notes": ["These values belong to the calculated collinear order, which may well not be the real one, and another order would have others.", "The couplings are from the energies of collinear orders, with the relaxed crystal held. 30 runs were made, in cells of up to 44 atoms. The k-meshes have 18 to 36 points.", "The model leaves out anisotropy, which can hold a collinear order against a small gain.", "The Curie–Weiss temperature is much rougher than an ordering temperature, and can have the wrong sign where couplings compete.", "A coupling's neighbours are the number of such pairs that an atom of its first site has, on average.", "An element's sites are numbered as they come in the structure.", "The values leave out spin–orbit coupling.", "The remaining notes are on the crystal's structure and ground state.", "With spin–orbit coupling a gap in r²SCAN is usually too narrow, so it needn't be nearer the real one than the gap without.", "The magnetic orders were compared without spin–orbit coupling, which is strong on Os, and can change which is lowest.", "r²SCAN can choose the wrong magnetic order, or give one to a crystal that really has none."], "caution": "Some of these results are doubtful; see the notes after them.", "structure": {"cell": {"a": 7.419, "b": 10.627, "c": 7.418}, "sites": [["Gd", "4c", 0.2484, 0, 0], ["Gd", "4d", 0, 0.2243, 0.3165], ["Gd", "4e", 0.5, 0.2307, 0.7282], ["Os", "4c", 0.251, 0, 0.525], ["O", "2a", 0, 0, 0.4508], ["O", "2b", 0.5, 0, 0.6043], ["O", "4d", 0, 0.1337, 0.0443], ["O", "4e", 0.5, 0.132, 0.9978], ["O", "8f", 0.2148, 0.126, 0.718], ["O", "8f", 0.2869, 0.1283, 0.3416]], "relaxed_in": "r²SCAN", "starting_structure": "a calculated one from the Materials Project"}, "values": {"curie_temperature_K": null, "mean_field_temperature_K": null, "curie_weiss_temperature_K": -43, "model_keeps_the_order": false, "magnon_bandwidth_meV": null, "mean_spins_with_what_they_induce_μB": {"Gd1": 7.0, "Gd2": 7.0, "Gd3": 7.0, "Os": 3.0}, "chief_couplings": [{"pair": "Gd1–Os", "distance_Å": 3.52, "neighbours": 1, "spins": "parallel", "J_meV": 2.2}, {"pair": "Gd1–Os", "distance_Å": 3.89, "neighbours": 1, "spins": "parallel", "J_meV": 2.5}, {"pair": "Gd1–Gd3", "distance_Å": 3.68, "neighbours": 2, "spins": "half opposed", "J_meV": -0.7}, {"pair": "Gd1–Gd3", "distance_Å": 3.81, "neighbours": 2, "spins": "half opposed", "J_meV": -0.5}, {"pair": "Os–Os", "distance_Å": 3.7, "neighbours": 1, "spins": "opposed", "J_meV": -45.2}, {"pair": "Os–Os", "distance_Å": 3.72, "neighbours": 1, "spins": "opposed", "J_meV": -52.1}, {"pair": "Gd1–Gd2", "distance_Å": 3.72, "neighbours": 2, "spins": "half opposed", "J_meV": -0.6}, {"pair": "Gd1–Gd2", "distance_Å": 3.82, "neighbours": 2, "spins": "half opposed", "J_meV": -0.5}, {"pair": "Gd3–Gd3", "distance_Å": 3.73, "neighbours": 2, "spins": "parallel", "J_meV": -1.1}, {"pair": "Gd2–Gd3", "distance_Å": 3.8, "neighbours": 2, "spins": "half opposed", "J_meV": -0.5}, {"pair": "Gd3–Os", "distance_Å": 4.06, "neighbours": 2, "spins": "half opposed", "J_meV": -2.6}, {"pair": "Gd2–Os", "distance_Å": 4.09, "neighbours": 2, "spins": "half opposed", "J_meV": -1.9}]}, "ground_state": {"method": "r²SCAN", "program": "dft", "energy_above_hull_meV_per_atom": 0, "magnetic_order": "ferrimagnetic", "kind_of_order_is_decided_in_this_method": false}, "notes_on_the_results": {"notes": ["They are fitted to E = −Σ J e·e over pairs of unit vectors, so a positive J favours parallel spins. There are 19 couplings, out to 4.9 Å, which take in those of longer bonds. Of the couplings, 7 are too small to tell from none, and taken as none. The fit has no separate term for one bond within that reach. The fit misses the energies by 0.38 meV per spin, where those energies span 29 meV per spin. So large a misfit could hide weak couplings that matter, so the results are rough.", "All of one atom's couplings add up to: Gd1 +4.76, Gd2 0.00, Gd3 −2.12, Os +102 meV. In such a sum each counts as positive where it favours this order. In the model, parallel spins lie 28 meV per spin above this order, with the structure held.", "Cooled in UppASD, the model ends in a spiral or canted state, 0.83 meV per spin below this order. That gain is 6.0% of the cooled state's energy. In that state the Gd3–Os pairs at 4.06 Å that are parallel in this order have a mean cosine of −0.04, and the Gd3–Os pairs at 4.06 Å that are opposed in this order have a mean cosine of −0.04.", "In a classical Monte Carlo (UppASD) the cooled state orders at 27 K, against 377 K in mean field. Since that state isn't the collinear order that was calculated, neither of its temperatures is given as a value. In one direction its order has next to no stiffness, since its layers or chains are hardly coupled or since couplings cancel, and a lone layer or chain of such spins never quite orders. So the Monte Carlo's figure is only an estimate: the temperature at which the order spreads across the finite sample that was simulated, or across one of its layers. Whether and where the real crystal orders would depend on its anisotropy and on quantum fluctuations, which are left out. In a ferrimagnet the Curie–Weiss temperature describes only the susceptibility far above the transition, and says little about the transition itself.", "With the same couplings, quantum spins that all had one S would have mean-field and Curie–Weiss temperatures (S + 1)/S times as large as these classical ones. But the model's moments differ in size, and if the real spins do too, no such factor holds.", "The remaining notes are on the crystal's structure and ground state.", "The crystal's relaxation began in space group Cmcm with 22 atoms in the primitive cell, and didn't keep that symmetry.", "The magnetic order is undecided, since the lowest states are too close to rank with confidence.", "Without a U, the gap in r²SCAN of a compound with moments on an open d shell can be several times too narrow."]}, "run_times": {"this_property": ["r²SCAN single point, 30 runs (spin-polarised): from 19 s (22 atoms, 36 k-points) to 58 s (44 atoms, 18 k-points) on 16 vCPUs (AMD EPYC), summing to 15 min.", "UppASD, classical Heisenberg Monte Carlo temperature scan with the model's ground state (8 spins and 36 couplings per cell, supercells of some thousands of spins): 34 s on 16 vCPUs (Intel Xeon).", "Together these used 4.2 vCPU-hours."]}}